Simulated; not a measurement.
{"formula": "Tm6UO12", "space_group": "R-3", "property": "point defect", "of": {"defect": "O vacancy", "site": ["O", "18f", 0.029, 0.2187, 0.3964]}, "method": {"name": "DD-RSH-CAM supercell at one k-point, with the atoms held where r²SCAN left them after a search in PBEsol, and corrected for its size", "program": "VASP 6.6.1, with our DFT code for the band gap and the permittivities, and pydefect 0.10.1 for the correction", "known_error": "Seven anion vacancies' levels were 0.2 eV from measured ones on average."}, "notes": ["The remaining notes are on the crystal's structure and ground state.", "Tm is calculated as trivalent, with its 4f electrons held in the core, so their moment and levels are left out. Its PAW file is pslibrary's, regenerated with an added f projector that was set by agreement with VASP.", "Tm's empty 4f level may really lie below the conduction band, and narrow the gap.", "Where empty 5f levels set the gap, that in r²SCAN can be far narrower than a hybrid functional's, and we haven't tested it against measurement.", "With spin–orbit coupling a gap in r²SCAN is usually too narrow, so it needn't be nearer the real one than the gap without.", "The ground state's values with spin–orbit coupling are our DFT code's without it, plus the changes that VASP finds in r²SCAN, since our DFT code can't add it with our PAW files that hold 4f electrons in the core."], "caution": "Some of these results are doubtful; see the notes after them.", "values": {"stable_charges": null, "transition_levels": null}, "structure": {"cell": {"a": 9.787, "c": 9.18}, "sites": [["Tm", "18f", 0.0356, 0.2499, 0.6403], ["U", "3a", 0, 0, 0], ["O", "18f", 0.029, 0.2187, 0.3964], ["O", "18f", 0.0331, 0.1976, 0.8851]], "relaxed_in": "r²SCAN", "starting_structure": "a calculated one from the Open Quantum Materials Database"}, "ground_state": {"method": "r²SCAN", "program": "our DFT code", "energy_above_hull_meV_per_atom": 0, "magnetic_order_without_4f_moments": "none"}, "notes_on_the_results": {"notes": ["Charges from +2 to 0 were calculated, in a supercell of 76 atoms whose images lie 9.8 Å apart. There, at one mean-value k-point, away from Γ, VASP relaxed six defect structures with PBEsol, and then, with r²SCAN, the best at each charge that the defect held. A relaxation stops, often at its first step in the second functional, once it is predicted to gain under 4 meV more in the first or 8 meV in the second, and that gain is counted. One that runs out of steps may have up to 50 meV left. The size correction (after Kumagai and Oba) uses a static permittivity of 13.9 to 15.1 by axis. Of two sites it is on the one that is lowest at a charge of +2, by 0.81 eV in PBEsol. Its other charges were started only there, and on another site its levels may differ.", "VASP then ran DD-RSH-CAM on three of the defect's structures and on the perfect cell, with the atoms held. Those are the states that were stable in r²SCAN or might become so, and the hybrid hasn't tested any other charge. The valence-band top is the perfect cell's highest level, moved by r²SCAN's step from its k-point to the true top, and the gap of 5.3 eV is DD-RSH-CAM's by our DFT code. These values leave out spin–orbit coupling, which narrows the ground state's gap by 0.18 eV. The 4f electrons of Tm are held in the core, so any band edge, level or trapping that they would bring is left out. DD-RSH-CAM's share of exact exchange falls from 100% at short range to 24% at long range, which is the inverse of the crystal's electronic permittivity, and is half way between at 0.3 Å. Where a band edge is made of f levels, DD-RSH-CAM's gap can be far too wide. In our tests of CeO₂ and ThO₂, whose f shells are empty, it is 5.0 and 7.3 eV, where HSE06 gives 3.6 and 6.1.", "Its levels in DD-RSH-CAM aren't settled, since not every run finished soundly.", "Counting from the valence-band top, the study from r²SCAN's energies, in HSE06's gap of 3.7 eV, has (+2/+1) at 2.25 eV; (+1/0) not settled. That puts (+2/+1) 1.47 eV below HSE06's conduction-band bottom.", "These further numbers aren't settled. By DD-RSH-CAM's own states, at +2 and +1, (+2/+1) lies 2.46 eV above the valence-band top.", "The remaining notes are on the crystal's structure and ground state.", "The ground state's band edges weren't searched for again with spin–orbit coupling, so its gap with that may be too wide."]}, "run_times": {"this_property": ["Our DFT code, r²SCAN DFPT permittivity and Born charges with their ground state (19 atoms, 81 k-points, 200-point k-mesh for the field's response in a reduced basis): 3.1 min on 16 vCPUs (AMD EPYC).", "Our DFT code, RPA@r²SCAN dielectric matrix at one q-point with its ground state (19 atoms, 4 k-points, 1,059 empty bands, 150 eV screening cutoff): 20 s on 16 vCPUs (AMD EPYC).", "Our DFT code, DD-RSH-CAM single point (19 atoms, 54 k-points): 85 s on 16 vCPUs (AMD EPYC).", "Our DFT code, DD-RSH-CAM's screened stand-in single point with band energies (19 atoms, 54 k-points, bands at 1 k-point): 2.0 min on 16 vCPUs (AMD EPYC).", "Our DFT code, r²SCAN single point (19 atoms, 54 k-points): 11 s on 4 vCPUs (AMD EPYC).", "Our DFT code, HSE06 single point with band energies (19 atoms, 54 k-points, bands at 1 k-point): 93 s on 16 vCPUs (AMD EPYC).", "Our DFT code, r²SCAN single point with band energies (19 atoms, 100 k-points, bands at 4 k-points): 16 s on 4 vCPUs (AMD EPYC).", "Our DFT code, r²SCAN DFPT Γ-point phonons, permittivity and Born charges with their ground state (19 atoms, 81 k-points, 200-point k-mesh for the field's response in a reduced basis): 10 min on 16 vCPUs (AMD EPYC).", "pydefect, finite-size charge corrections, 8 runs: 2 to 3 s each on 4 vCPUs, summing to 19 s.", "Its runs, timed or not, include those on the perfect crystal, and the semilocal search for the defect's structures."]}}